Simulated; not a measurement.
{"formula": "Li2PbIrBr8", "space_group": "P2/m", "property": "magnetic ground state among collinear orders", "method": {"name": "r²SCAN+rVV10", "program": "dft", "known_error": "On oxides and halides that come out as metals without a U in our tests, it told rightly whether a magnet has a net moment or is an antiferromagnet in 25 of 44, and gave moments to 32 of 38 that have no magnetic order. Its competing phases and elements may have used any of our builds. Put on one zero, their energies agreed within 0.13 meV per atom in nine of ten, but about one magnetic run in fifty ended in another state."}, "notes": ["The values leave out spin–orbit coupling."], "caution": "Some of these results are doubtful; see the notes after them.", "values": {"magnetic_order": "none", "kind_of_order_is_decided_in_this_method": true, "net_moment_μB_per_formula_unit": 0.0}, "structure": {"cell": {"a": 6.023, "b": 8.092, "c": 6.578, "beta": 95.1}, "sites": [["Li", "2i", 0, 0.2471, 0], ["Pb", "1c", 0, 0, 0.5], ["Ir", "1f", 0, 0.5, 0.5], ["Br", "2m", 0.269, 0, 0.1569], ["Br", "2n", 0.2284, 0.5, 0.2016], ["Br", "4o", 0.2481, 0.2872, 0.6733]], "relaxed_in": "r²SCAN+rVV10", "starting_structure": "a calculated one from the Alexandria database"}, "ground_state": {"method": "r²SCAN+rVV10", "program": "dft", "energy_above_hull_meV_per_atom": 40}, "notes_on_the_results": {"notes": ["No lower state came from starting with parallel or opposed spins.", "The ground state's Fermi level lies about 0.3 eV below a gap of about 1.5 eV, with 1 hole between them for every 12 atoms.", "In our runs, under 1% of the halogen-rich crystals that began from a measured structure were metals without moments. So the real crystal may distort, split its valences or take moments, and have a gap, though HSE06 seldom opened one in such a metal's own structure."]}}